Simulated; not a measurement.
{"material": "amorphous Ge₃₉Se₆₁", "family": "infrared chalcogenide glasses", "design": {"base": "Se", "second": "Ge", "second_percent": 39, "third": null, "third_percent": 0, "fourth": null, "fourth_percent": 0}, "nominal_atomic_percent": {"Ge": 39.0, "Se": 61.0}, "method": "A learned potential (a NEP) cooled 6 melts of about 100 atoms (starting temperature 1200 K) at 0.7 K/ps, under 0.3 GPa, and another, PET-MAD, annealed them. r²SCAN+rVV10 then relaxed each glass's atoms and volume at 0 K. The melts were cooled under a load, which was chosen to bring six trial glasses near their measured densities. So fast a quench leaves more disorder than a real glass has, and the composition may really crystallise or unmix. VASP then calculated the cells in r²SCAN+rVV10 at one k-point, without spin. A cell counts as relaxed if no force is over 0.15 eV/Å. A learned potential proposes how the ions follow a strain or a field, and directions in which it slides are pinned. That can leave one cell's modulus a fifth too high. The moduli are Voigt's averages, an upper bound. Neighbours are counted within 0.4 Å of the sum of their covalent radii but not across four-membered rings, and their means are over the atoms. The mean bond length averages each kind of bond's median. The formation energy is from the elements' crystals and molecules, whose runs had their own cutoff and k-meshes, with no correction. The electrons' responses are plain r²SCAN's. The spectrum is of independent electrons on a finer mesh, with the empty bands raised by HSE06's shift. Tauc's line is fitted where α is 100,000 to 400,000 per cm. The index is at 1550 nm, from that spectrum alone. The index leaves out the defects' absorption, below the Tauc gap or under 0.25 eV in r²SCAN. A nearly gapless cell's index can be a fifth from the others'.", "check_against_measurements": {"summary": "Against measurements on chalcogenide films and glasses, this method's mean error, and its root-mean-square error in a change, were: density 3% low and 4% (32 cases, and 1 with no value); Young's modulus 14% low and 20% (32 cases); index 7% high and 11% (18 cases); dielectric constant κ 4% high and 24% (8 cases, and 2 with no value); Tauc gap 22% low and 29% (27 cases). Over amorphous materials of all sorts, they were 1% high and 2% for 50 bond lengths, and 1% high and 13% for 53 coordination numbers. Between like materials the Tauc gap did no better than predicting no change. There were too few cases to judge dielectric constant κ. No formation energy or thermal conductivity was compared.", "properties": {"density": {"bar": "met", "least_change_taken_as_resolved": "10%"}, "Young's modulus": {"bar": "missed, with an error in a change of 20%, against a bar of 13% and 44% for predicting no change", "least_change_taken_as_resolved": "22%"}, "refractive index": {"bar": "missed, with an error in a change of 11%, against a bar of 3.5% and 22% for predicting no change", "least_change_taken_as_resolved": "13%"}, "mean bond length": {"bar": "missed, with an error in a change of 2.7% among films, against a bar of 2% and 22% for predicting no change", "least_change_taken_as_resolved": "4%"}, "mean coordination number": {"bar": "missed, with an error in a change of 13% (15% among films), against a bar of 10% and 69% for predicting no change", "least_change_taken_as_resolved": "17%"}}, "failed": {"Tauc gap, between like materials": "an error in a change of 29%, against a bar of 9% and 24% for predicting no change"}}, "remarks": ["Tauc's line is fitted to the cells' mean r²SCAN spectrum of independent electrons, raised by that much, where α is 100,000 to 400,000 cm⁻¹."], "density_g_per_cm3": {"mean": 4.451, "standard_error": 0.041, "cells": 6}, "youngs_modulus_gpa": {"mean": 20.97, "standard_error": 1.282, "cells": 6}, "refractive_index": {"mean": 2.813, "standard_error": 0.036, "cells": 4}, "static_dielectric_constant": {"mean": 12.905, "standard_error": 0.883, "cells": 4}, "tauc_gap_ev": {"mean": 1.307, "standard_error": 0.033, "cells": 4}, "mean_coordination": {"mean": 2.743, "standard_error": 0.006, "cells": 6}, "mean_bond_length_angstrom": {"mean": 2.404, "standard_error": 0.002, "cells": 6}, "formation_energy_ev_per_atom": {"mean": -0.185, "standard_error": 0.002, "cells": 6}, "reuss_lower_bound_on_youngs_modulus_gpa": 17.354, "neighbours": {"Ge": {"Ge": {"number": 0.214, "median_distance_angstrom": 2.541}, "Se": {"number": 3.41, "median_distance_angstrom": 2.4}}, "Se": {"Ge": {"number": 2.18, "median_distance_angstrom": 2.4}}}, "spectrum": {"note": "Near and below the gap it includes the defect states that so fast a quench leaves.", "photon_energy_ev": [0.3, 0.8, 1.3, 1.8, 2.3, 2.8, 3.3, 3.8, 4.3], "epsilon_2": [0.0, 0.134, 0.547, 1.624, 3.385, 5.031, 6.39, 7.377, 8.274]}, "notes_on_the_results": {"remarks": ["HSE06's highest filled and lowest empty levels at Γ, which may be a defect's, lie 1.26, 1.03, 1.25, 0.73 eV apart in the cells. It puts the six levels on each side of the gap 0.46 eV further apart, on average, than r²SCAN does.", "The cells' own indices are 2.813, 2.803, 2.905, 2.729, and those cells' mean density is 4.475 g/cm³."]}, "run_times": ["melt and quench on a learned NEP in LAMMPS, and an anneal on PET-MAD-S 1.6, 6 runs (100 atoms): 710 to 750 s each on 4 vCPUs (Intel Xeon).", "r²SCAN+rVV10 relaxation in VASP, 6 runs (100 atoms): 349 to 3,459 s each on 16 vCPUs (AMD EPYC, Intel Xeon).", "r²SCAN response to a field in VASP, 4 runs (100 atoms): 1,932 to 2,663 s each on 16 vCPUs (AMD EPYC).", "r²SCAN+rVV10 force constants in VASP, 4 runs (100 atoms): 472 to 861 s each on 16 vCPUs (AMD EPYC, Intel Xeon).", "r²SCAN+rVV10 elastic constants in VASP, 6 runs (100 atoms): 705 to 1,176 s each on 16 vCPUs (AMD EPYC, Intel Xeon).", "HSE06 levels in VASP, 4 runs (100 atoms): 139 to 193 s each on 16 vCPUs (AMD EPYC, Intel Xeon).", "r²SCAN optical spectrum in VASP, 4 runs (100 atoms): 333 to 849 s each on 16 vCPUs (AMD EPYC, Intel Xeon)."]}